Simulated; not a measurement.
{"material": "amorphous Al₂O₃", "defect": "Ag in place of Al", "method": "These results are calculated by density functional theory, in the hybrid HSE06 unless a key names another functional. The film is modelled by 6 periodic cells, with no surface, which were chosen from 8 for a low energy and a wide gap. First the learned potential PET-MAD-S 1.6 quenched them from the melt at about 60 K/ps, with springs to keep hot anions from pairing. r²SCAN then aged each by keeping whichever of over 100 local disturbances lowered it, and r²SCAN+rVV10 relaxed it to zero stress. Plain r²SCAN then relaxed its atoms once more. Each site is a random Al atom of a cell. The film only relaxes about the defect, and isn't melted or annealed with it, so an impurity that was there during growth may be bonded otherwise. Our plane-wave PAW DFT code relaxed each charge at fixed volume and spin, first in r²SCAN (500 eV) from distorted starts and from the neighbouring charges' structures, and then in HSE06 (450 eV) from the best of those, at the k-point (¼, ¼, ¼), with Γ too for the band edges. Spin–orbit coupling and zero-point motion are left out. Charged cells have Kumagai and Oba's correction, and vertical levels that of Gake et al., both in our own code, with the film's dielectric constants from perturbation theory in r²SCAN, at Γ in one to three of its cells.", "known_error": "In our tests, mostly on vacancies, H and main-group guests in oxides and nitrides, a site's thermodynamic level in HSE06 moved by 0.05 eV in VASP at the same structures (root mean square), by 0.2 in a cell four times as large, and by 0.2 with 60% more starts, which moved a mean of six sites by 0.1. Most hardly moved, and a few by 1 eV or more. Those starts moved HSE06's vertical levels by 0.4 eV, and formation energies in both HSE06 and r²SCAN by 0.2, apart from two sites in Si₃N₄. Where we compared them, HSE06's gaps of such cells lay from about 1.5 eV under measured ones (SiO₂ and AlN) to about 1 over (Nb₂O₅), so whether a level near an edge is in a real film's gap isn't settled.", "check_against_measurements": "In HSE06, eleven vertical levels in amorphous oxides were 0.9 eV from measured absorption, photoemission and detrapping energies (root mean square), which misses our bar of 0.6, though an absorption also has the attraction that these leave out. The error in a change was 1.2 eV, against 2.1 for predicting none. HSE06's thermodynamic levels in two silicate glasses failed against redox potentials in melts: under 80% of pairs were in order, and changes were worse than predicting none. A melt compensates each charge and these cells don't, and the errors follow the defect's charge, by about 1 eV for each unit.", "definitions": "A level is the Fermi level at which two relaxed charges are equal in energy, whatever barrier lies between them. A vertical level keeps the atoms of its first charge, and has no attraction between electron and hole. Each method's edges are its own highest filled and lowest empty levels of the same cell with nothing added. They can be tail states, and they and the film's own traps can lie on the miscoordinated atoms that a fast quench leaves. U is the level at which a charge gains an electron less that at which it loses one. It is given only at sites where every carrier is on or beside the defect, and the spin on the Ag changes in both steps with no bond between anions made or broken, so its mean needn't be the difference of the mean levels. A carrier counts as spread if under about half of it lies in a sphere of 15 atoms' volume. So small a cell can't hold a shallow, hydrogen-like state. A state with no unpaired electron is spin-restricted. Each method has its own state of each charge, which is the lowest that it found, except that one with a spread carrier has to be 0.7 eV lower to count, and one with a carrier trapped elsewhere 0.5 eV. Charges that weren't tried can be lower, as the film itself can trap further carriers. A bond is any contact within 0.45 Å of the covalent radii's sum that no third atom bridges at over 80°. Formation energies have the Fermi level at the method's own valence edge, and exchange atoms with fcc Ag and fcc Al. They leave out what the glass itself gained, where undoing the defect shows a gain. If the Ag held all the change, its formal valence would be the charge plus 3.", "charges_tried": ["+1", "0", "−1", "−2"], "sites": 6, "levels": [{"charges": "+1/0", "above_valence_edge_in_hse06_ev": {"mean": 0.83, "standard_deviation": 0.4, "sites": 6}, "below_conduction_edge_in_hse06_ev": {"mean": 4.63, "standard_deviation": 0.38, "sites": 6}, "above_valence_edge_by_site_in_hse06_ev": [0.49, 1.23, 1.43, 0.68, 0.69, 0.48], "above_valence_edge_where_all_carriers_are_on_or_beside_the_defect_in_hse06_ev": {"mean": 0.49, "sites": 1}, "above_valence_edge_in_r2scan_ev": {"mean": 0.12, "standard_deviation": 0.29, "sites": 6}, "notes_on_hse06": ["At 5 of the 6 sites a carrier lies mainly on the film's atoms beyond the defect's first neighbours at charge +1, in a trap that the film has anyway or that the defect made."]}, {"charges": "0/−1", "above_valence_edge_in_hse06_ev": {"mean": 1.93, "standard_deviation": 0.51, "sites": 6}, "below_conduction_edge_in_hse06_ev": {"mean": 3.53, "standard_deviation": 0.48, "sites": 6}, "above_valence_edge_by_site_in_hse06_ev": [2.36, 1.67, 2.47, 1.5, 1.27, 2.3], "above_valence_edge_in_r2scan_ev": {"mean": 1.29, "standard_deviation": 0.5, "sites": 6}}, {"charges": "−1/−2", "above_valence_edge_in_hse06_ev": {"mean": 2.35, "standard_deviation": 0.25, "sites": 6}, "below_conduction_edge_in_hse06_ev": {"mean": 3.11, "standard_deviation": 0.2, "sites": 6}, "above_valence_edge_by_site_in_hse06_ev": [2.36, 2.64, 2.43, 2.43, 2.37, 1.89], "above_valence_edge_in_r2scan_ev": {"mean": 1.69, "standard_deviation": 0.28, "sites": 6}}, {"charges": "0/−2", "above_valence_edge_in_hse06_ev": {"mean": 2.14, "standard_deviation": 0.24, "sites": 6}, "below_conduction_edge_in_hse06_ev": {"mean": 3.32, "standard_deviation": 0.17, "sites": 6}, "above_valence_edge_by_site_in_hse06_ev": [2.36, 2.15, 2.45, 1.97, 1.82, 2.1], "above_valence_edge_in_r2scan_ev": {"mean": 1.49, "standard_deviation": 0.24, "sites": 6}}], "vertical_levels": [{"from_charge": "+1", "to_charge": "0", "above_valence_edge_in_hse06_ev": {"mean": 1.53, "sites": 1}, "below_conduction_edge_in_hse06_ev": {"mean": 4.14, "sites": 1}, "above_valence_edge_by_site_in_hse06_ev": [1.53, null, null, null, null, null], "notes_on_hse06": ["At 5 of the 6 sites there is no value, as a carrier lay away from the defect, the orbital nearest the gap wasn't the defect's, the changed state wasn't found on it, or a calculation failed. The mean leaves such sites out."]}, {"from_charge": "0", "to_charge": "+1", "above_valence_edge_in_hse06_ev": {"mean": -0.34, "sites": 1}, "below_conduction_edge_in_hse06_ev": {"mean": 6.02, "sites": 1}, "above_valence_edge_by_site_in_hse06_ev": [-0.34, null, null, null, null, null], "notes_on_hse06": ["At 1 of the 6 sites it lies within the valence band.", "At 5 of the 6 sites there is no value, as a carrier lay away from the defect, the orbital nearest the gap wasn't the defect's, the changed state wasn't found on it, or a calculation failed. The mean leaves such sites out."]}, {"from_charge": "0", "to_charge": "−1", "above_valence_edge_in_hse06_ev": {"mean": 3.4, "standard_deviation": 0.52, "sites": 6}, "below_conduction_edge_in_hse06_ev": {"mean": 2.06, "standard_deviation": 0.47, "sites": 6}, "above_valence_edge_by_site_in_hse06_ev": [3.92, 3.23, 3.9, 2.96, 2.7, 3.72]}, {"from_charge": "−1", "to_charge": "0", "above_valence_edge_in_hse06_ev": {"mean": 0.55, "standard_deviation": 0.51, "sites": 5}, "below_conduction_edge_in_hse06_ev": {"mean": 4.87, "standard_deviation": 0.5, "sites": 5}, "above_valence_edge_by_site_in_hse06_ev": [null, 0.41, 1.15, 0.18, 0.0, 1.0], "notes_on_hse06": ["At 1 of the 6 sites there is no value, as a carrier lay away from the defect, the orbital nearest the gap wasn't the defect's, the changed state wasn't found on it, or a calculation failed. The mean leaves such sites out.", "At 1 of the 6 sites it lies within the valence band."]}, {"from_charge": "−1", "to_charge": "−2", "above_valence_edge_in_hse06_ev": {"mean": 4.36, "standard_deviation": 0.65, "sites": 6}, "below_conduction_edge_in_hse06_ev": {"mean": 1.1, "standard_deviation": 0.74, "sites": 6}, "above_valence_edge_by_site_in_hse06_ev": [3.48, 4.09, 5.15, 4.19, 4.15, 5.12]}, {"from_charge": "−2", "to_charge": "−1", "above_valence_edge_in_hse06_ev": {"mean": 0.99, "standard_deviation": 0.33, "sites": 6}, "below_conduction_edge_in_hse06_ev": {"mean": 4.47, "standard_deviation": 0.22, "sites": 6}, "above_valence_edge_by_site_in_hse06_ev": [1.33, 1.3, 0.94, 1.0, 0.97, 0.43]}], "u_by_charge_in_hse06_ev": {"0": {"mean": 1.87, "sites": 1}, "−1": {"mean": 0.42, "standard_deviation": 0.65, "sites": 6}}, "states_in_hse06": [{"charge": "+1", "sites_by_where_its_carriers_lie": {"some trapped elsewhere in the film": 5, "on or beside the defect": 1}, "sites_where_it_is_the_lowest_of_the_charges_tried_somewhere_in_the_gap": 6, "sites_by_unpaired_electrons": {"1": 6}, "sites_by_element_with_most_spin": {"O": 6}, "the_guests_spin_and_bonds_are_of": "the 1 of these sites with no carrier elsewhere", "spin_on_the_added_Ag_where_the_state_has_unpaired_electrons": {"mean": 0.25, "sites": 1}, "bonds_of_the_added_Ag": {"O": {"mean_number": 5.0, "mean_length_angstrom": 2.02}}, "formation_energy_in_r2scan_ev": {"mean": 8.67, "standard_deviation": 0.34, "sites": 6}}, {"charge": "0", "sites_by_where_its_carriers_lie": {"on or beside the defect": 6}, "sites_where_it_is_the_lowest_of_the_charges_tried_somewhere_in_the_gap": 6, "sites_by_unpaired_electrons": {"0": 6}, "bonds_of_the_added_Ag": {"O": {"mean_number": 4.8, "mean_length_angstrom": 2.07}}, "formation_energy_in_r2scan_ev": {"mean": 8.79, "standard_deviation": 0.17, "sites": 6}}, {"charge": "−1", "sites_by_where_its_carriers_lie": {"on or beside the defect": 6}, "sites_where_it_is_the_lowest_of_the_charges_tried_somewhere_in_the_gap": 3, "sites_by_unpaired_electrons": {"1": 6}, "sites_by_element_with_most_spin": {"Ag": 6}, "spin_on_the_added_Ag_where_the_state_has_unpaired_electrons": {"mean": 0.49, "standard_deviation": 0.03, "sites": 6}, "bonds_of_the_added_Ag": {"O": {"mean_number": 4.7, "mean_length_angstrom": 2.18}}, "formation_energy_in_r2scan_ev": {"mean": 10.08, "standard_deviation": 0.45, "sites": 6}}, {"charge": "−2", "sites_by_where_its_carriers_lie": {"on or beside the defect": 6}, "sites_where_it_is_the_lowest_of_the_charges_tried_somewhere_in_the_gap": 6, "sites_by_unpaired_electrons": {"0": 6}, "bonds_of_the_added_Ag": {"O": {"mean_number": 3.3, "mean_length_angstrom": 2.26}}, "formation_energy_in_r2scan_ev": {"mean": 11.77, "standard_deviation": 0.46, "sites": 6}}], "film": {"cells": 6, "atoms_in_a_cell": {"Al": 44, "O": 66}, "atoms_of_all_its_cells_by_number_of_bonds_in_r2scan": {"Al": {"4": 123, "5": 122, "6": 19}, "O": {"2": 13, "3": 342, "4": 41}}, "density_in_r2scan_rvv10_g_per_cm3": 3.18, "static_dielectric_constant_in_r2scan": 7.95, "electronic_dielectric_constant_in_r2scan": 2.79, "gap_in_hse06_ev": 5.46, "gap_in_r2scan_ev": 4.36, "cells_found_to_trap_one_hole_stably_with_nothing_added_in_hse06": "6 of 6", "level_of_that_hole_above_valence_edge_in_hse06_ev": {"mean": 0.62, "standard_deviation": 0.25, "sites": 6}, "cells_found_to_trap_one_electron_stably_with_nothing_added_in_hse06": "0 of 6"}, "run_times": ["a batch of r²SCAN relaxations in our DFT code, 118 runs (110 atoms): 11 to 660 s each on 16 vCPUs (AMD EPYC, Intel Xeon).", "a batch of r²SCAN single points in our DFT code, 6 runs (110 atoms): 9 to 12 s each on 16 vCPUs (AMD EPYC).", "a batch of HSE06 relaxations in our DFT code, 36 runs (110 atoms): 40 to 2,930 s each on 16 vCPUs (AMD EPYC).", "a batch of HSE06 single points in our DFT code, 12 runs (110 atoms): 19 to 619 s each on 16 vCPUs (AMD EPYC)."]}